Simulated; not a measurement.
{"series": "Responses to fields and strains: HfO2 with 1 uncompensated anion vacancy, in a cell of 32 formula units, as a (111) film", "what_changes": "the strain", "about": "These values are gathered from the members' own records, and the series may have further members that aren't given here. A pair of members is compared in the methods that have both. The methods disagree on it if two put it in opposite orders, each by more than any stated margin, and it's otherwise too close to tell if one is within that margin. Signs are counted likewise. A percentage is null where the mean size is within the margin. Agreement between methods doesn't show that they're right.", "quantities": [{"quantity": "the polar phase's static permittivity normal to the film", "methods_and_checks": ["DFT, for one domain at 0 K, from structures that the learned potential PET-MAD proposed. Each functional has its own relaxations. Against measurements, the static permittivity of stress-free cells in r²SCAN+rVV10 had errors of −31 to +145% (8 values) in HfO2 and its alloys and −11 to +27% (6 values) in ZrO2 and its alloys."], "members": [{"member": "-2%", "r²SCAN+rVV10": 21.4, "r²SCAN": 22.1, "PBEsol": 22.8, "LDA": 21.6}, {"member": "0%", "r²SCAN+rVV10": 21.1, "r²SCAN": 21.8, "PBEsol": 22.5, "LDA": 21.3}, {"member": "2%", "r²SCAN+rVV10": 21.6, "r²SCAN": 22.3, "PBEsol": 23.0, "LDA": 21.8}], "agreement": {"margin": 0.2, "all methods": {"on_each_member's_sign": {"agree": 3, "disagree": 0}, "on_each_pair's_order": {"agree": 2, "disagree": 0, "too_close_to_tell": 1}}, "r²SCAN against r²SCAN+rVV10": {"on_each_member's_sign": {"agree": 3, "disagree": 0}, "on_each_pair's_order": {"agree": 2, "disagree": 0, "too_close_to_tell": 1}, "mean_difference": 0.7, "mean_absolute_difference_as_percent_of_the_mean_size": 3.3, "mean_absolute_difference_in_changes_between_members_as_percent_of_their_mean_size": 0.0}, "PBEsol against r²SCAN+rVV10": {"on_each_member's_sign": {"agree": 3, "disagree": 0}, "on_each_pair's_order": {"agree": 2, "disagree": 0, "too_close_to_tell": 1}, "mean_difference": 1.4, "mean_absolute_difference_as_percent_of_the_mean_size": 6.6, "mean_absolute_difference_in_changes_between_members_as_percent_of_their_mean_size": 0.0}, "LDA against r²SCAN+rVV10": {"on_each_member's_sign": {"agree": 3, "disagree": 0}, "on_each_pair's_order": {"agree": 2, "disagree": 0, "too_close_to_tell": 1}, "mean_difference": 0.2, "mean_absolute_difference_as_percent_of_the_mean_size": 0.9, "mean_absolute_difference_in_changes_between_members_as_percent_of_their_mean_size": 0.0}}}, {"quantity": "the polar phase's e33, in C/m²", "methods_and_checks": ["DFT, for one domain at 0 K, from structures that the learned potential PET-MAD proposed. Each functional has its own relaxations. Signs are for an axis along the polarisation, as counted from the fluorite structure. This quantity wasn't checked against measurements in HfO2 or ZrO2."], "members": [{"member": "-2%", "r²SCAN+rVV10": -1.89, "r²SCAN": -1.67, "PBEsol": -1.81, "LDA": -2.03}, {"member": "0%", "r²SCAN+rVV10": -1.51, "r²SCAN": -1.37, "PBEsol": -1.44, "LDA": -1.59}, {"member": "2%", "r²SCAN+rVV10": -1.51, "r²SCAN": -1.54, "PBEsol": -1.45, "LDA": -1.47}], "agreement": {"margin": 0.015, "all methods": {"on_each_member's_sign": {"agree": 3, "disagree": 0}, "on_each_pair's_order": {"agree": 2, "disagree": 1}}, "r²SCAN against r²SCAN+rVV10": {"on_each_member's_sign": {"agree": 3, "disagree": 0}, "on_each_pair's_order": {"agree": 2, "disagree": 0, "too_close_to_tell": 1}, "mean_difference": 0.11, "mean_absolute_difference_as_percent_of_the_mean_size": 7.9, "mean_absolute_difference_in_changes_between_members_as_percent_of_their_mean_size": 65.8}, "PBEsol against r²SCAN+rVV10": {"on_each_member's_sign": {"agree": 3, "disagree": 0}, "on_each_pair's_order": {"agree": 2, "disagree": 0, "too_close_to_tell": 1}, "mean_difference": 0.07, "mean_absolute_difference_as_percent_of_the_mean_size": 4.3, "mean_absolute_difference_in_changes_between_members_as_percent_of_their_mean_size": 5.3}, "LDA against r²SCAN+rVV10": {"on_each_member's_sign": {"agree": 3, "disagree": 0}, "on_each_pair's_order": {"agree": 2, "disagree": 0, "too_close_to_tell": 1}, "mean_difference": -0.06, "mean_absolute_difference_as_percent_of_the_mean_size": 5.3, "mean_absolute_difference_in_changes_between_members_as_percent_of_their_mean_size": 47.4}}}, {"quantity": "the polar phase's d33 with its plane clamped, in pm/V", "methods_and_checks": ["DFT, for one domain at 0 K, from structures that the learned potential PET-MAD proposed. Each functional has its own relaxations. Signs are for an axis along the polarisation, as counted from the fluorite structure. This quantity wasn't checked against measurements in HfO2 or ZrO2."], "members": [{"member": "-2%", "r²SCAN+rVV10": -2.36, "r²SCAN": -2.51, "PBEsol": -2.38, "LDA": -2.13}, {"member": "0%", "r²SCAN+rVV10": -1.64, "r²SCAN": -1.77, "PBEsol": -1.6, "LDA": -1.36}, {"member": "2%", "r²SCAN+rVV10": -0.85, "r²SCAN": -1.02, "PBEsol": -0.72, "LDA": -0.47}], "agreement": {"margin": 0.05, "all methods": {"on_each_member's_sign": {"agree": 3, "disagree": 0}, "on_each_pair's_order": {"agree": 3, "disagree": 0}}, "r²SCAN against r²SCAN+rVV10": {"on_each_member's_sign": {"agree": 3, "disagree": 0}, "on_each_pair's_order": {"agree": 3, "disagree": 0}, "mean_difference": -0.15, "mean_absolute_difference_as_percent_of_the_mean_size": 9.3, "mean_absolute_difference_in_changes_between_members_as_percent_of_their_mean_size": 2.6}, "PBEsol against r²SCAN+rVV10": {"on_each_member's_sign": {"agree": 3, "disagree": 0}, "on_each_pair's_order": {"agree": 3, "disagree": 0}, "mean_difference": 0.05, "mean_absolute_difference_as_percent_of_the_mean_size": 3.9, "mean_absolute_difference_in_changes_between_members_as_percent_of_their_mean_size": 9.9}, "LDA against r²SCAN+rVV10": {"on_each_member's_sign": {"agree": 3, "disagree": 0}, "on_each_pair's_order": {"agree": 3, "disagree": 0}, "mean_difference": 0.297, "mean_absolute_difference_as_percent_of_the_mean_size": 18.4, "mean_absolute_difference_in_changes_between_members_as_percent_of_their_mean_size": 9.9}}}, {"quantity": "the monoclinic phase's static permittivity normal to the film, with its long axis (when stress-free) at about 55° to the film's normal, its twofold axis at about 55° to the film's normal and the normal within its acute angle", "methods_and_checks": ["DFT, for one domain at 0 K, from structures that the learned potential PET-MAD proposed. Each functional has its own relaxations. Against measurements, the static permittivity of stress-free cells in r²SCAN+rVV10 had errors of −31 to +145% (8 values) in HfO2 and its alloys and −11 to +27% (6 values) in ZrO2 and its alloys."], "members": [{"member": "-2%", "note": "In every method the monoclinic cell lies 31 to 35% of the way from the pure phase to the tetragonal phase, so its permittivity can be far from an undistorted one's.", "r²SCAN+rVV10": 19.0, "r²SCAN": 19.3, "PBEsol": 19.9, "LDA": 19.2}, {"member": "0%", "note": "In every method the monoclinic cell lies 25 to 28% of the way from the pure phase to the tetragonal phase, so its permittivity can be far from an undistorted one's.", "r²SCAN+rVV10": 19.7, "r²SCAN": 20.3, "PBEsol": 20.5, "LDA": 19.4}], "agreement": {"margin": 0.2, "all methods": {"on_each_member's_sign": {"agree": 2, "disagree": 0}, "on_each_pair's_order": {"agree": 0, "disagree": 0, "too_close_to_tell": 1}}, "r²SCAN against r²SCAN+rVV10": {"on_each_member's_sign": {"agree": 2, "disagree": 0}, "on_each_pair's_order": {"agree": 1, "disagree": 0}, "mean_difference": 0.45, "mean_absolute_difference_as_percent_of_the_mean_size": 2.3, "mean_absolute_difference_in_changes_between_members_as_percent_of_their_mean_size": 42.9}, "PBEsol against r²SCAN+rVV10": {"on_each_member's_sign": {"agree": 2, "disagree": 0}, "on_each_pair's_order": {"agree": 1, "disagree": 0}, "mean_difference": 0.85, "mean_absolute_difference_as_percent_of_the_mean_size": 4.4, "mean_absolute_difference_in_changes_between_members_as_percent_of_their_mean_size": 14.3}, "LDA against r²SCAN+rVV10": {"on_each_member's_sign": {"agree": 2, "disagree": 0}, "on_each_pair's_order": {"agree": 0, "disagree": 0, "too_close_to_tell": 1}, "mean_difference": -0.05, "mean_absolute_difference_as_percent_of_the_mean_size": 1.3, "mean_absolute_difference_in_changes_between_members_as_percent_of_their_mean_size": 71.4}}}, {"quantity": "the tetragonal phase's static permittivity normal to the film, with its fourfold axis at about 55° to the film's normal", "methods_and_checks": ["DFT, for one domain at 0 K, from structures that the learned potential PET-MAD proposed. Each functional has its own relaxations. Against measurements, the static permittivity of stress-free cells in r²SCAN+rVV10 had errors of −31 to +145% (8 values) in HfO2 and its alloys and −11 to +27% (6 values) in ZrO2 and its alloys."], "members": [{"member": "0%", "r²SCAN+rVV10": 91.5, "r²SCAN": 153.3, "PBEsol": 99.7, "LDA": 61.9}, {"member": "2%", "note": "In every method the tetragonal cell has distorted with the cell's own period, and only 21 to 29% of the Hf and Zr that could have eight bonds keep them. That can halve its permittivity.", "r²SCAN+rVV10": 26.2, "r²SCAN": 26.8, "PBEsol": 27.1, "LDA": 26.1}], "agreement": {"margin": 0.6, "all methods": {"on_each_member's_sign": {"agree": 2, "disagree": 0}, "on_each_pair's_order": {"agree": 1, "disagree": 0}}, "r²SCAN against r²SCAN+rVV10": {"on_each_member's_sign": {"agree": 2, "disagree": 0}, "on_each_pair's_order": {"agree": 1, "disagree": 0}, "mean_difference": 31.2, "mean_absolute_difference_as_percent_of_the_mean_size": 53.0, "mean_absolute_difference_in_changes_between_members_as_percent_of_their_mean_size": 93.7}, "PBEsol against r²SCAN+rVV10": {"on_each_member's_sign": {"agree": 2, "disagree": 0}, "on_each_pair's_order": {"agree": 1, "disagree": 0}, "mean_difference": 4.55, "mean_absolute_difference_as_percent_of_the_mean_size": 7.7, "mean_absolute_difference_in_changes_between_members_as_percent_of_their_mean_size": 11.2}, "LDA against r²SCAN+rVV10": {"on_each_member's_sign": {"agree": 2, "disagree": 0}, "on_each_pair's_order": {"agree": 1, "disagree": 0}, "mean_difference": -14.8, "mean_absolute_difference_as_percent_of_the_mean_size": 25.2, "mean_absolute_difference_in_changes_between_members_as_percent_of_their_mean_size": 45.2}}}]}